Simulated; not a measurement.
{"what": "Decomposition of TiBr3 in the gas", "formula": "TiBr3", "about": "The first step by which one uncharged molecule falls into two, in the gas, which competes with atomic layer deposition. Routes of several steps, chains of radicals, reactions between molecules and those on surfaces weren't searched, and any of them can be far faster. The molecule is a precursor, a co-reactant or a possible by-product of a cycle that deposits a conductor, and may never have been made. Formulas show which atoms are joined, and no multiple bonds.", "method": {"program": "The DFT code, in Gaussian basis sets, with all electrons and scalar relativity (X2C), but for the values that are marked as in plane waves.", "search": "The learned potential OrbMol-v2 searched each species' shapes, conformers and spins. It also ranked the breaking of every bond outside a ring, and the usual eliminations, in which an atom or group moves through a ring of up to six to another that then leaves. It sought the saddles of up to six with low products. DFT followed the loss of each ligand from a metal, and what the potential found likeliest of the rest. Retro-ene steps, those that break two bonds of a ring, and most within one alkyl group weren't searched.", "structures": "The lowest few forms of each low spin, and the saddles, were relaxed in PBE0-D3(BJ), which also gave the harmonic vibrations. That used x2c-TZVPPall on C and H, and the energies' basis on other atoms.", "energies": "Single points on those structures, each with a search for lower electronic states, in x2c-TZVPPall (quadruple zeta from K on) with added diffuse functions, and with no counterpoise correction. Open shells are unrestricted, and so is a singlet where that lowers it. Each species has the spin that is lowest in ωB97M-V, which is the main method, and a saddle has the molecule's. ωB97M(2) is a double hybrid, which can fail badly for a partly filled d shell.", "CCSD(T)": "On restricted Hartree–Fock orbitals, in x2c-TZVPPall, plus MP2's change on going to x2c-QZVPPall with added diffuse functions. Hf to Hg instead have cc-pwCVTZ-PP and cc-pwCVQZ-PP, with core potentials. The valence is correlated, with any shells just under it. It isn't extrapolated to a complete basis.", "plane_waves": "Four functionals that are used on metals' surfaces are shown for comparison, and enter no rate. They are PAW single points on the same structures and spins, with 10 Å or more between periodic images, and cutoffs centred on 510 or 570 eV. RPBE has no dispersion, and optB88-vdW is close kin to rev-vdW-DF2, so their agreement shows little.", "thermal_terms": "An ideal gas of rigid rotors with unscaled harmonic vibrations, in one conformer. The entropy of modes under about 100 cm⁻¹ is damped by Grimme's formula. All the methods share these terms, and the spin–orbit shift.", "charges_and_bond_orders": "Intrinsic charges come from the DFT code's own form of intrinsic atomic orbitals, and bond orders are Wiberg–Mayer indices in similar orbitals.", "rates": "A channel with a saddle has transition-state theory's rate, with no tunnelling. One without is a rough ceiling, as no path was calculated: the equilibrium constant, times the rate at which its products would rejoin at every collision of hard spheres 5 Å across. That ceiling and kT/h cap every channel. A barrier to rejoining, a change of spin or the need to line up can make the real rate lower by powers of ten. Each is then slowed to 100 Pa of N2 by Lindemann and Hinshelwood's formula, with strong collisions and harmonic states. They're forward rates alone, and an error of 10 kJ/mol changes one 8-fold at 300 °C. The shared entropies' error can be tenfold too, and isn't in the spread."}, "check_against_measurements": "On 30 measured transition metals' bond enthalpies (nearly all to F, Cl or methyl, and none of them to Zr or Hf), ωB97M-V is off by a mean of 18 kJ/mol (4.8%), and passes the marks that were set beforehand. Those had too few cases like this molecule's fastest channel to check it. Against 5 measured rates of silanes' and aluminium alkyls' eliminations at high pressure, the rates were off by a mean factor of 18.1 in ωB97M-V, 19.8 in PBE0-D3(BJ) and 86.0 in r²SCAN-D4. As free-energy barriers, in ωB97M-V, 8 differences between them of over 0.2 eV (0.68 on average) were 29% off, and 100% had the right sign. So ωB97M-V missed our pass mark (tenfold, with differences under 50% off and 85% right in sign). No transition metal's rate was checked, nor the slowing at low pressure.", "searched": {"starts_of_the_molecule": 20, "channels_ranked_by_the_learned_potential": 2, "saddles_sought": 0, "saddles_that_it_found": 0}, "doubts": ["Some of these results are doubtful; see the notes after them."], "channels": [{"reaction": "TiBr3 → TiBr2 + Br", "how": "a ligand leaves the metal", "products_less_the_molecule": {"enthalpy_at_298_K_kJ_per_mol": {"ωB97M-V": 342.2, "PBE0-D3(BJ)": 362.9, "r²SCAN-D4": 386.3, "ωB97M(2)": 366.2, "CCSD(T)": 370.9}, "agreement": "They agree on its sign, and span 44 kJ/mol, or 13% of ωB97M-V's.", "the_same_in_plane_waves": {"rev-vdW-DF2": 398.8, "r²SCAN+rVV10": 388.4, "optB88-vdW": 394.9, "RPBE": 369.3}, "spin–orbit_shift_within_those_kJ_per_mol (only degenerate radicals' and atoms' first-order lowering)": -16.8, "PBE0-D3(BJ)_entropy_at_298_K_and_1_bar_J_per_mol_K": 132}, "ceiling_on_the_forward_rate_at_300_°C": {"log10_per_s_in_100_Pa_of_N2": {"ωB97M-V": -17.4, "PBE0-D3(BJ)": -19.2, "r²SCAN-D4": -21.1, "ωB97M(2)": -19.4, "CCSD(T)": -19.8}, "in_ωB97M-V": {"at_high_pressure": {"log10_per_s": -14.5, "Arrhenius_energy_kJ_per_mol": 342, "log10_of_the_prefactor_per_s": 16.6}, "log10_of_the_share_of_10_Pa_of_this_reactant_that_this_step_alone_would_split_at_equilibrium": -10.1}}}], "these_channels_together": {"conditions": "10 Pa of the vapour in 100 Pa of N2. In ωB97M-V at 300 °C the fastest is TiBr3 → TiBr2 + Br, which has only a ceiling. It's for single molecules, with no oligomer counted.", "fastest_of_them_at_300_°C": "the same in every method", "log10_of_the_ceiling_on_the_forward_rate_per_s": {"100 °C": {"ωB97M-V": -33.2, "PBE0-D3(BJ)": -36.0, "r²SCAN-D4": -39.1, "ωB97M(2)": -36.4, "CCSD(T)": -37.1}, "200 °C": {"ωB97M-V": -23.6, "PBE0-D3(BJ)": -25.7, "r²SCAN-D4": -28.2, "ωB97M(2)": -26.1, "CCSD(T)": -26.6}, "300 °C": {"ωB97M-V": -17.4, "PBE0-D3(BJ)": -19.2, "r²SCAN-D4": -21.1, "ωB97M(2)": -19.4, "CCSD(T)": -19.8}, "400 °C": {"ωB97M-V": -13.1, "PBE0-D3(BJ)": -14.6, "r²SCAN-D4": -16.3, "ωB97M(2)": -14.8, "CCSD(T)": -15.2}}, "spread_across_methods_in_powers_of_ten": {"100 °C": 5.9, "200 °C": 4.6, "300 °C": 3.8, "400 °C": 3.2}, "°C_at_which_the_ceiling_on_the_forward_rate_reaches_0.01_per_s": {"ωB97M-V": "over 800", "PBE0-D3(BJ)": "over 800", "r²SCAN-D4": "over 800", "ωB97M(2)": "over 800", "CCSD(T)": "over 800"}, "°C_at_which_TiBr3 → TiBr2 + Br_alone_would_split_1%_of_10_Pa_of_its_reactant_at_equilibrium": {"ωB97M-V": "over 800", "PBE0-D3(BJ)": "over 800", "r²SCAN-D4": "over 800", "ωB97M(2)": "over 800", "CCSD(T)": "over 800"}}, "species": [{"species": "TiBr3", "spin_in_ωB97M-V": "doublet", "spins_relaxed_in_DFT": ["doublet"], "in_PBE0-D3(BJ)": {"ligands": [{"ligand": "Br", "count": 3, "distances_Å": {"Ti–Br": [2.337]}, "summed_bond_order": 1.02, "intrinsic_charge_e": -0.37}], "centre's_charge_e": {"intrinsic": 1.1, "Bader": 1.71}, "dipole_moment_D": 0.01, "highest_filled_level_eV": -7.65, "orbital_gap_eV": 4.44, "zero_point_energy_kJ_per_mol": 7.3, "entropy_at_298_K_J_per_mol_K": 362, "atoms_Å": "Ti 0.000 0.000 0.000; Br -1.052 2.062 0.321; Br -0.735 -1.436 -1.690; Br 1.793 -0.622 1.363"}}, {"species": "TiBr2", "spin_in_ωB97M-V": "triplet", "spins_relaxed_in_DFT": ["singlet", "triplet"], "other_low_spins'_electronic_energies_over_it_kJ_per_mol": {"broken-symmetry singlet": {"ωB97M-V": 34.7, "PBE0-D3(BJ)": 40.1, "r²SCAN-D4": 45.2, "ωB97M(2)": 39.9}}, "in_PBE0-D3(BJ)": {"ligands": [{"ligand": "Br", "count": 2, "distances_Å": {"Ti–Br": [2.381]}, "summed_bond_order": 0.85, "intrinsic_charge_e": -0.5}], "centre's_charge_e": {"intrinsic": 0.99, "Bader": 1.36}, "atoms_Å": "Ti 0.000 0.000 0.000; Br 0.714 1.923 1.210; Br -0.711 -1.926 -1.208"}}, {"species": "Br", "spin_in_ωB97M-V": "doublet"}], "relaxed_again_in_plane_waves": {"method": "From the same search, relaxed in rev-vdW-DF2 with the spin held, and with vibrations by finite differences. Its entropy is harmonic, at 1 bar, with softer modes raised to 50 cm⁻¹.", "species": [{"species": "TiBr3", "in_rev-vdW-DF2": {"spin": "doublet", "entropy_at_298_K_J_per_mol_K": 374, "wavenumbers_cm⁻¹_(imaginary_as_negative)": "62 63 63 214 390 390"}}]}, "notes_on_the_results": {"doubts": ["ωB97M-V's energy of TiBr3 → TiBr2 + Br is 29 kJ/mol below CCSD(T)'s 388 (both electronic), so the main value is unsure."]}, "run_times": ["search over shapes, conformers and spins, with the learned potential OrbMol-v2, 2 runs (3 to 4 atoms): 12 to 18 s each on 4 vCPUs (AMD EPYC).", "rev-vdW-DF2 relaxations and vibrations in plane waves, in the DFT code (4 atoms): 796 s on 8 vCPUs (AMD EPYC).", "single points in four functionals in plane waves, in the DFT code, 4 runs (1 to 4 atoms): 79 to 257 s each on 8 vCPUs (AMD EPYC).", "PBE0-D3(BJ) relaxations and vibrations, in the DFT code, 3 runs (1 to 4 atoms): 6 to 2,022 s each on 4 vCPUs (AMD EPYC).", "single points in four functionals, with PBE0's charges and bond orders, in the DFT code, 4 runs (1 to 4 atoms): 5 to 476 s each on 4 vCPUs (AMD EPYC).", "survey of the ways to fall apart, with the learned potential OrbMol-v2 (4 atoms): 18 s on 4 vCPUs (Intel Xeon).", "CCSD(T) in a triple-zeta basis, and MP2 in a quadruple-zeta one, in the DFT code (4 atoms): 262 s on 16 vCPUs (AMD EPYC).", "CCSD(T) in a triple-zeta basis, and MP2 in a quadruple-zeta one, in the DFT code (3 atoms): 162 s on 8 vCPUs (AMD EPYC).", "CCSD(T) in a triple-zeta basis, and MP2 in a quadruple-zeta one, in the DFT code (1 atoms): 4 s on 4 vCPUs (AMD EPYC)."]}